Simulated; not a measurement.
{"formula": "SnGe3Te4", "space_group": "R3m", "property": "vacancy", "of": {"defect": "Ge vacancy", "charge": 0}, "method": {"name": "r²SCAN+rVV10 supercell, relaxed in a fixed cell", "program": "dft", "known_error": "In 25 pure metals the vacancy's energy was 0.3 eV from the measured one on average and up to 1.1 eV off, and five vacancies other than O's in compounds with a gap were 0.2 to 1.1 eV too low; no alloy or metallic compound was checked, and of magnetic compounds only two oxides, whose O vacancies were 0.3 and 0.9 eV too high."}, "notes": ["Only the neutral defect was calculated, though in a crystal with a gap a charged one may cost less.", "The values leave out spin–orbit coupling.", "The remaining notes are on the crystal's structure and ground state.", "The ground state's two gaps alone don't show whether spin–orbit coupling has inverted the bands."], "caution": "The crystal's structure or ground state is in some doubt; see the notes after the results.", "structure": {"cell": {"a": 8.494, "c": 11.069}, "sites": [["Sn", "3a", 0, 0, 0], ["Ge", "9b", 0.1666, 0.8334, 0.315], ["Te", "3a", 0, 0, 0.5189], ["Te", "9b", 0.1694, 0.8306, 0.8517]], "relaxed_in": "r²SCAN+rVV10", "starting_structure": "an ordered model of a disordered alloy, made by putting other elements into a structure from the Materials Project or the Crystallography Open Database and relaxing it with the learned potential PET-OMat"}, "values": {"formation_energy_with_its_atom_put_in_its_element_eV": null, "element_as": null, "change_of_net_moment_muB": null}, "ground_state": {"method": "r²SCAN+rVV10", "program": "dft", "energy_above_hull_meV_per_atom": 38, "magnetic_order": "none"}, "notes_on_the_results": {"notes": ["Its energy isn't settled. The electrons or holes that it frees crowd the bands of so small a supercell, which can make its energy far too high. In a supercell of 64 atoms that repeats every 12.3 Å, the calculation gave −0.62 eV for the vacancy, against Ge (space group Fd-3m). That is after 0.91 eV was taken off, by an estimate, for electrons or holes that crowd the bands. A lone vacancy's energy in this crystal may be very different, so nothing here counts as a value. A learned potential (PET-OMat) gave DFT its first guess. Four further starting structures for DFT had a new bond between two of the vacancy's anions. Those gave no clearly lower form.", "The remaining notes are on the crystal's structure and ground state.", "In r²SCAN+rVV10, a gap as narrow as this crystal's is often half the real one, or less."]}, "run_times": {"this_property": ["The learned potential PET-OMat, relaxations of a supercell with a vacancy (63 atoms, 1 defect position): 29 s on 16 vCPUs (Intel Xeon).", "r²SCAN+rVV10 relaxation in a fixed cell, 7 runs (9 k-points): from 66 s (63 atoms, 5 steps) to 2.4 min (63 atoms, 7 steps) on 16 vCPUs (AMD EPYC), summing to 12 min.", "r²SCAN+rVV10 single point, 14 runs (63 atoms): from 46 s (9 k-points) to 2.1 min (9 k-points, spin-polarised) on 16 vCPUs (AMD EPYC), summing to 23 min.", "r²SCAN+rVV10 single point, 2 runs (8 atoms): 9 s (72 k-points) and 14 s (6×6×6 k-mesh) on 4 vCPUs (AMD EPYC).", "Together these used 9.6 vCPU-hours.", "Its runs, timed or not, include those on the perfect crystal, but not any shared ones behind its element's energy."]}}